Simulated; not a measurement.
{"formula": "BaMgBr4", "space_group": "I4_1/a", "property": "spin–orbit splittings at the band edges", "method": {"name": "r²SCAN with spin–orbit coupling", "program": "dft", "known_error": "In our tests on 11 semiconductors with no atom heavier than tellurium, r²SCAN's split-off energies were typically 5% under the measured ones (in Carrier and Wei, arXiv:cond-mat/0403409), while its gaps are usually too narrow, and its spin splittings have had only one test against measurement (Sakano et al., arXiv:1205.3005)."}, "notes": ["The bands, and so the gap, were made self-consistent with spin–orbit coupling, with no atom moved.", "The crystal has an inversion, which with time reversal keeps every level twofold, so no band's spins are split.", "The remaining notes are on the crystal's structure and ground state.", "The gap of a halide in r²SCAN+rVV10 is typically 25 to 35% too narrow, by our tests."], "values": {"r²SCAN_gap_without_the_coupling_eV": 5.06, "r²SCAN_gap_with_the_coupling_eV": 4.98, "valence_top_at": "Γ", "conduction_bottom_at": "Γ", "valence_spin_splitting_meV": 0, "valence_spin_splitting_coefficient_α_eV_Å": 0, "conduction_spin_splitting_meV": 0, "conduction_spin_splitting_coefficient_α_eV_Å": 0}, "structure": {"origin_choice": 2, "cell": {"a": 7.133, "c": 15.659}, "sites": [["Ba", "4a", 0, 0.25, 0.125], ["Mg", "4b", 0, 0.25, 0.625], ["Br", "16f", 0.1588, 0.0045, 0.2909]], "relaxed_in": "r²SCAN+rVV10", "starting_structure": "a calculated one from the Alexandria database"}, "ground_state": {"method": "r²SCAN+rVV10", "program": "dft", "energy_above_hull_meV_per_atom": 49, "magnetic_order": "none"}, "notes_on_the_results": {"notes": ["Without the coupling, neither edge is a threefold level that lies clear of the other bands, so no split-off energy is given."]}, "run_times": {"this_property": ["r²SCAN single point, 2 runs (12 atoms): 6 s (32 k-points) and 13 s (128 k-points) on 4 vCPUs (Intel Xeon).", "r²SCAN single point with band energies, 2 runs (12 atoms, 32 k-points): 7 s (bands at 3 k-points) and 15 s (bands at 24 k-points) on 4 vCPUs (Intel Xeon).", "r²SCAN+SOC single point with band energies (12 atoms, 32 k-points, with a search for the band edges over many further k-points): 17 s on 16 vCPUs (Intel Xeon).", "Together these used 7.3 vCPU-minutes."]}}